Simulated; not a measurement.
{"formula": "MgVO2", "space_group": "Fd-3m", "property": "electric field gradients and quadrupole couplings", "method": {"name": "r²SCAN+U (U = 1 eV on V)", "program": "dft", "known_error": "In our tests on 74 crystals, none a known magnet or with a U, 83 quadrupole couplings lay typically 10% from the measured ones, but small ones can be far off, and in four salts with nearly degenerate d orbitals Fe's Mössbauer splittings were mostly 1.6 to 3 times too large."}, "notes": ["The gradients are for atoms at rest. Vzz is the tensor's principal value of largest size. A coupling is the size of eQVzz/h, for the isotope's tabulated quadrupole moment Q (Stone, IAEA, INDC(NDS)-0833, 2021).", "The gradients are those of the magnetic state, whose order, uneven filling of the orbitals or slight distortion can give a site a gradient or an asymmetry that the structure's symmetry forbids. Where it makes a site's atoms differ, the largest is given. An NQR line leaves out the hyperfine field of that order, which would split it.", "The remaining notes are on the crystal's structure and ground state.", "In our tests on oxides, the gap in r²SCAN with a U missed measured ones by 0.5 eV on average, and was about as often too wide as too narrow.", "r²SCAN+U can choose the wrong magnetic order, or give one to a crystal that really has none."], "caution": "The crystal's structure or ground state is in some doubt; see the notes after the results.", "values": {"sites": {"Mg": {"Vzz_1e21_V_per_m2": -0.31, "asymmetry": 0.41, "isotope": "25Mg", "quadrupole_coupling_size_MHz": 1.51, "highest_NQR_line_MHz": 0.44}, "V": {"Vzz_1e21_V_per_m2": 0.25, "asymmetry": 0.15, "Vzz_axis": "at 47° to its shortest bond (to O)", "isotope": "51V", "quadrupole_coupling_size_MHz": 0.314, "highest_NQR_line_MHz": 0.067}, "O": {"Vzz_1e21_V_per_m2": -0.31, "asymmetry": 0.6, "isotope": "17O", "quadrupole_coupling_size_MHz": 0.193, "highest_NQR_line_MHz": 0.055}}}, "structure": {"origin_choice": 2, "cell": {"a": 8.526}, "sites": [["Mg", "16c", 0, 0, 0], ["V", "16d", 0.5, 0.5, 0.5], ["O", "32e", 0.2459, 0.2459, 0.2459]], "relaxed_in": "r²SCAN+U (U = 1 eV on V)", "starting_structure": "a calculated one from the Open Quantum Materials Database"}, "ground_state": {"method": "r²SCAN+U", "program": "dft", "energy_above_hull_meV_per_atom": 3, "magnetic_order": "antiferromagnetic"}, "notes_on_the_results": {"notes": ["Among the atoms of V, Vzz lies along 4 different directions.", "By Löwdin's projections, V's d orbitals hold 3.68 electrons, and dxy + dx²−y² − (dxz + dyz)/2 − dz² is −0.01, with z along the axis of Vzz. These counts move charge from anions to cations, so they compare only between sites with like neighbours, and to about 0.03 electron. A positive imbalance makes Vzz more positive, but uneven p orbitals, which aren't counted, often outweigh it.", "The remaining notes are on the crystal's structure and ground state.", "The lowest calculated mixture of competing phases rests on the fitted energy of V, with which that metal's compounds are usually off by 0.1 eV for each of its atoms, and seldom by over 0.3. Alloys and other metal-rich compounds of V are left out in r²SCAN+U, and one of them might lower the mixture.", "In its magnetic order, a distortion shifts atoms by up to 0.03 Å, which is averaged out in the structure that is given."]}, "run_times": {"this_property": ["r²SCAN+U single point with electric field gradients (32 atoms, 108 k-points, spin-polarised): 34 s on 16 vCPUs (AMD EPYC).", "r²SCAN+U single point (32 atoms, 108 k-points, spin-polarised): 45 s on 16 vCPUs (AMD EPYC).", "Together these used 21 vCPU-minutes."]}}